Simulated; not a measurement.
{"film": "amorphous Ga–Zn oxide (Ga:Zn = 1:2)", "defect": "an oxygen vacancy", "method": "Plane-wave PAW DFT in VASP 6.6.1, with the potentials In_d, Ga_d_GW, Zn, O and H, at 450 eV, in a periodic amorphous cell of about 72 metal atoms, made self-consistent at the one k-point (¼, ¼, ¼). Each run begins with a rough one in PBEsol, which in a charged cell gives a BRMIX warning, as it starts from neutral atoms. Every run is a single point at a structure that r²SCAN relaxed in our DFT code, in a cell that a learned potential had quenched. A defect's structure is a minimum from a search about one site. It needn't be the lowest there, nor its charge the stable one. The cell has one defect for about 100 O, and a uniform background cancels any charge. Its O are matched to the perfect film's by the least movement, which also names any vacant site, and a distance from the defect is from the nearest of that site and its H. r²SCAN and LAK are meta-GGAs, and HSE06 is a screened hybrid. A quadrupole coupling, as NMR sees it, is C_Q = eQV_zz/h, where V_zz is the largest principal value in size of the electric field gradient at the nucleus, with the atoms at rest and no spin. η is that tensor's asymmetry, from 0 to 1, and near 1 the sign of C_Q means little. Q is 2.85783 for ²H, −25.58 for ¹⁷O, 772 for ¹¹⁵In, 107 for ⁷¹Ga and 122 for ⁶⁷Zn, in mb (Pyykkö, Mol. Phys. 116, 1328, 2018), the last good to 8%. The cores are frozen, so their polarisation is left out. The atoms described are any H, any hydroxyl's O, the nearest metal to any H on metal and, where electrons are trapped, the nearby metal or pair of metals whose spheres gain most s electrons in r²SCAN. Beside an H, those must also match the metals that hold the electrons in our DFT code. If that leaves no O or no metal, the most changed one is added, which is that within 4 Å whose 1s level the defect moves most, up or down. In, Ga and Zn count as bonded to O within 2.65, 2.35 and 2.5 Å, and to H within 2.45, 2.2 and 2.25, and H to O within 1.3.", "film's_making": "The film is modelled by 7 cubic, periodic and stoichiometric cells of 156 atoms, with no surface and no hydrogen of their own. A learned potential cooled each from a melt, at 30 K/ps from 1,900 to 700 K, at no pressure. Most compositions were cooled more slowly, but those like this one then tend to crystallise. 1 more of this film's cells was dropped for beginning to crystallise. r²SCAN relaxed the cells to zero pressure, though a cube keeps a shear stress of about 1 GPa, and aged them: it put a vacancy (neutral, and +2) or a proton at each O, or a hydride beside each metal atom, relaxed, undid that and relaxed again, and kept any form that was over 0.04 eV lower with no O–O or metal–metal bond. A wider search can still find lower ones. A sputtered or ALD film isn't made so, and its structure may differ.", "known_errors": "Against PySCF's r²SCAN with all electrons in 11 small molecules, the gradients at In, Ga and Zn were on average 10 to 12% too small with the usual potentials, and 2 to 4% with semicore ones, which free the next s and p shells. With either they were about 4% too small at O, and 3% too large at H. In four cells of amorphous InGaZnO₄, semicore potentials raised In's by 10%, Ga's by 9% and Zn's by 4%. No value here is corrected for that. In five defects' cells with the usual potentials, a cutoff of 600 eV or four k-points moved an element's in r²SCAN by under 1% on average. No larger cell was tried, and no second code has repeated a film.", "lab_check": "Against seven measured couplings of Zn, Ga and O in crystalline oxides and hydroxides, r²SCAN's median miss was 20%, which misses our bar of 15%, LAK's 20% and HSE06's 18%. r²SCAN's were 20 to 26% too small at three Ga, 43% at the one Zn, and up to 17% too large at three O. With semicore potentials, which we tried afterwards, its median miss was 18%. We found none at In or H, or in a film.", "series": "Quadrupole couplings: oxygen vacancies in amorphous Ga–Zn oxide (Ga:Zn = 1:2)", "cell": {"name": "cell 7, site 122", "atoms_with_no_defect": "Ga24 Zn48 O84", "side_Å": 12.62, "film's_density_g/cm³": 5.14}, "charge": "+2", "metals_about_the_vacant_site_in_the_perfect_film": "GaZn2", "atoms_within_4_Å_of_the_defect_or_described_below,_by_their_numbers_in_this_cell,_xyz_in_Å": "the vacant site: 0.00 0.00 0.00; O 73: -1.67 0.57 0.84; Zn 67: -0.94 -1.19 1.39; Zn 46: -0.48 1.99 0.56; O 97: 0.89 -1.00 2.02; Ga 19: 1.53 0.27 -1.91; O 117: 0.61 -1.27 -2.08; O 118: 0.44 1.68 -1.88; Zn 34: 0.59 -2.78 -0.79; O 91: 0.63 1.99 2.16; O 152: -1.09 -2.86 0.29; Zn 60: -3.23 0.36 -0.34; Ga 10: 1.19 0.47 3.08; O 78: 3.25 0.24 -1.58; O 83: 2.57 -2.65 -0.03; O 127: -0.56 3.72 -0.29; Ga 4: -0.67 -1.50 -3.43; O 131: -1.73 0.02 -3.39; Zn 64: 2.63 -1.94 2.03; Zn 41: 1.17 3.43 -1.43; Zn 28: -2.48 -2.74 -1.24; O 136: -2.38 -1.64 2.69", "about_this_form": ["A wider search in r²SCAN has since found a lower form at this site and charge.", "The perfect film here is a lower form of the cell, to which the search for this defect led.", "The film doesn't go back once this defect is undone, so its changes include a lasting rearrangement."], "nuclei": [{"nucleus": "¹⁷O of atom 118", "is": "the most changed O within 4 Å", "neighbours_(and_how_many_O_each_metal_has)": "Ga at 1.78 Å (3 O), Zn at 1.94 Å (4 O), Zn at 2.05 Å (4 O)", "from_the_defect_Å": 2.56, "in_the_perfect_film": "Ga at 1.83 Å (4 O), Zn at 1.91 Å (4 O), Zn at 1.91 Å (4 O)", "moved_from_there_Å": 0.28, "in_the_perfect_film_in_r²SCAN": {"C_Q_MHz": 5.39, "η": 0.12}, "C_Q_MHz": {"r²SCAN": 3.73, "LAK": 3.5, "HSE06": 3.86}, "η": {"r²SCAN": 0.5, "LAK": 0.49, "HSE06": 0.54}}, {"nucleus": "⁷¹Ga of atom 19", "is": "the most changed metal within 4 Å", "neighbours": "O at 1.75, 1.78 and 1.80 Å; nearest metal Zn at 3.12 Å", "from_the_defect_Å": 2.46, "in_the_perfect_film": "O at 1.83, 1.83, 1.84 and 1.86 Å; nearest metal Zn at 3.00 Å", "moved_from_there_Å": 0.64, "in_the_perfect_film_in_r²SCAN": {"C_Q_MHz": 17.1, "η": 0.35}, "C_Q_MHz": {"r²SCAN": 64.6, "LAK": 64.6, "HSE06": 67.1}, "η": {"r²SCAN": 0.26, "LAK": 0.25, "HSE06": 0.26}}], "other_atoms_within_4_Å": {"columns": "the atom (and its neighbours), its distance from the defect in Å, C_Q in MHz in the perfect film in r²SCAN, the same here in r²SCAN, LAK and HSE06, and η here in r²SCAN", "rows": ["O 73 (Zn4) 1.95 -2.45 -1.96 -1.84 -2.04 0.32", "Zn 67 (4 O) 2.06 25.9 16.2 16.5 16.3 0.34", "Zn 46 (3 O, was 4 O) 2.12 23.5 44.4 45.2 45.2 0.46", "O 97 (GaZn2) 2.43 5.05 4.75 4.27 5.02 0.12", "O 117 (Ga2Zn) 2.52 4.29 5.82 5.36 6.04 0.29", "Zn 34 (4 O) 2.95 34.2 20.6 21.0 20.9 0.51", "O 91 (Ga2Zn) 3.00 5.57 5.62 5.18 5.84 0.08", "O 152 (GaZn3) 3.07 -2.62 -2.78 -2.71 -2.90 0.61", "Zn 60 (4 O) 3.27 -26.3 15.0 15.4 15.3 0.20", "Ga 10 (4 O) 3.34 14.7 8.1 8.1 8.5 0.24", "O 78 (GaZn2) 3.62 4.68 4.68 4.41 4.82 0.72", "O 83 (GaZn3, was GaZn2) 3.69 -4.62 -3.08 -2.92 -3.22 0.71", "O 127 (GaZn3) 3.77 -2.45 -2.80 -2.66 -2.91 0.72", "Ga 4 (4 O) 3.81 11.3 10.8 10.9 11.4 0.53", "O 131 (Ga2Zn) 3.81 5.37 5.56 5.12 5.80 0.22", "Zn 64 (4 O) 3.85 25.6 25.7 26.3 26.1 0.28", "Zn 41 (4 O) 3.89 -20.7 -25.9 -26.3 -26.8 0.60", "Zn 28 (4 O) 3.90 -15.6 -11.3 -11.4 -11.6 0.27", "O 136 (Zn4) 3.96 -2.56 -2.55 -2.49 -2.62 0.56"]}, "run_times": ["r²SCAN ground state, with core levels and field gradients, in VASP, 2 runs (155 to 156 atoms): 371 to 462 s each on 16 vCPUs (AMD EPYC).", "LAK ground state, with core levels and field gradients, in VASP (155 atoms): 475 s on 16 vCPUs (Intel Xeon).", "HSE06 ground state, with core levels and field gradients, in VASP (155 atoms): 3,571 s on 16 vCPUs (AMD EPYC)."]}